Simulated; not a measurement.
{"formula": "TbIr3B2", "space_group": "P6/mmm", "property": "electron–phonon coupling and superconductivity", "method": {"name": "Harmonic phonons and their coupling to the electrons by linear response in r²SCAN, without spin–orbit coupling, and then the isotropic Eliashberg equations, with an assumed μ* of 0.13, the conventional value (arXiv:cond-mat/9604124), which we take at the phonons' root mean square energy", "program": "our DFT code", "known_error": "In our tests on 39 superconductors it gave 0.3 to 5.5 times the measured transition temperature, and typically 1.3 times, on 20 its λ was typically 1.5 times the value inferred from experiment, and a few metals that hardly superconduct, or don't, got transitions of up to 12 K, but no crystal in those tests has 4f moments."}, "notes": ["The mesh of phonons stands for a supercell 12 Å wide. The electrons' smearing of 0.4 eV, with which the phonons were calculated, can hide a weak charge-density wave. For the sums over the Fermi surface, the phonons and their coupling were interpolated onto a much denser mesh.", "The 4f moments of Tb, which would break the pairs and could remove any transition, are left out. Spin–orbit coupling is left out, which may matter with Ir.", "Our own script gets the gap at 0 K, which is Δ and not 2Δ, from the isotropic transition by Mitrović's fit, the coherence length from that gap, and the penetration depth from λ and the plasma energy, as means over directions for a crystal without defects.", "The remaining notes are on the crystal's structure and ground state.", "Tb is calculated as trivalent, with its 4f electrons held in the core, so their moment and levels are left out. Its PAW file is pslibrary's, regenerated with an added f projector that was set by agreement with VASP.", "The ground state's values with spin–orbit coupling are our DFT code's without it, plus the changes that VASP finds in r²SCAN, since our DFT code can't add it with our PAW files that hold 4f electrons in the core."], "caution": "Some of these results are doubtful; see the notes after them.", "values": {"electron_phonon_coupling_lambda": 0.95, "lambda_by_the_element_that_moves": {"Tb": 0.14, "Ir": 0.7, "B": 0.11}, "three_lowest_branches_share_of_lambda_percent": 63, "most_strongly_coupled_share_of_the_zone_that_gives_half_of_lambda_percent": 27, "superconducting_temperature_without_4f_moments_K": 5.6, "superconducting_temperature_at_other_mu_star_without_4f_moments_K": {"0.10": 6.8, "0.16": 4.5}, "superconducting_temperature_anisotropic_without_4f_moments_K": 6.8, "superconducting_temperature_by_mcmillans_formula_without_4f_moments_K": 6.1, "superconducting_temperature_by_allen_and_dynes_formula_without_4f_moments_K": 6.5, "superconducting_gap_without_4f_moments_meV": 0.9, "gap_spread_without_4f_moments_percent": 92, "london_penetration_depth_without_4f_moments_nm": 62, "coherence_length_without_4f_moments_nm": 69, "sommerfeld_coefficient_with_phonon_enhancement_mJ_per_K2_per_mol_of_formula_units": 8.2, "states_of_both_spins_at_fermi_level_per_eV_per_atom": 0.3, "plasma_energy_eV": 4.4, "root_mean_square_fermi_speed_1e6_m_per_s": 0.58, "coupling_weighted_logarithmic_mean_phonon_energy_meV": 9.8, "coupling_weighted_root_mean_square_phonon_energy_meV": 21, "lambda_times_mean_square_phonon_energy_meV2": 410, "phonon_energy_below_which_half_of_lambda_lies_meV": 7.6, "highest_phonon_energy_meV": 90}, "structure": {"cell": {"a": 5.448, "c": 3.121}, "sites": [["Tb", "1a", 0, 0, 0], ["Ir", "3g", 0.5, 0, 0.5], ["B", "2c", "1/3", "2/3", 0]], "relaxed_in": "r²SCAN", "starting_structure": "a calculated one from the Materials Project"}, "ground_state": {"method": "r²SCAN", "program": "our DFT code", "energy_above_hull_meV_per_atom": 8, "magnetic_order_without_4f_moments": "none"}, "notes_on_the_results": {"notes": ["The anisotropic transition temperature is from equations that let the gap vary over the Fermi surface, and follow the density of states away from the Fermi level. At a quarter of that temperature, the middle 90% of the states at the Fermi level have gaps of 0.61 to 1.53 meV, a spread of 92% of their mean.", "With an eighth of the points on the mesh for the Fermi surface, λ comes out within 1%, and the transition within 0.1 K. The full mesh's density of states is within 3% of the converged one. The phonons' own mesh wasn't refined. At q = (0.5, 0, 0) and q = (0.5, 0, 0.5) in the reciprocal axes of the cell that is given, where a distortion would double the primitive cell, the phonons are merely interpolated, so an instability there could be missed."]}, "run_times": {"this_property": ["Our DFT code, r²SCAN single point, 2 runs (6 atoms): 8 s (200 k-points) and 13 s (1,296 k-points) on 4 vCPUs (Intel Xeon).", "Our DFT code, r²SCAN relaxation (6 atoms, 588 k-points, 4 steps): 15 s on 4 vCPUs (Intel Xeon).", "Our DFT code, r²SCAN DFPT electron–phonon coupling with its ground state, Boltzmann resistivity and Eliashberg equations (6 atoms, 972 k-points, 36-point q-mesh, 18,432-point fine k- and q-mesh): 13 min on 60 vCPUs (Intel Xeon).", "Together these used 13 vCPU-hours."]}}